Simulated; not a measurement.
{"formula": "InAl7N8", "space_group": "Cm", "property": "Seebeck coefficient against doping and temperature", "of": {"carriers": "electrons"}, "method": {"name": "Boltzmann equation at a constant relaxation time, on r²SCAN's bands with spin–orbit coupling", "program": "The DFT code and BoltzTraP2 26.3.1"}, "notes": ["BoltzTraP2 interpolated the bands from 205 k-points that symmetry leaves distinct, and misses further points near the edges by about 1 meV.", "Each mass is that of one parabolic band with as many electrons and the same conductivity or Seebeck coefficient.", "The values without an axis are for grains of all orientations side by side. In so low a symmetry the axes are the conductivity's principal ones, which are found anew at each doping and temperature.", "While one sign of carrier conducts, the coefficient depends on how the relaxation time changes with energy, and not on its length. The second set of values has scattering in proportion to the density of states, which in doped crystals missed measurements by more, nearly always falling short, and sometimes had the wrong sign.", "The highest power factor is sought among the dopings of 10¹⁷ to 10²¹ per cm³ that give the coefficient the carriers' own sign, and leave the Fermi level within 0.5 eV of the gap.", "Doping only moves the Fermi level in the static crystal's bands, which is crude at 10²¹ per cm³. Phonon drag and polarons are left out, and whether the crystal can be so doped or so heated isn't calculated.", "The remaining notes are on the crystal's structure and ground state.", "The gap in r²SCAN is typically 20 to 30% too narrow, by our tests."], "caution": "Some of these results are doubtful; see the notes after them.", "values": {"net_doping_per_cm3": [1e+18, 1e+19, 1e+20, 1e+21], "seebeck_coefficient_microvolt_per_K": {"300 K": [-337, -155, -43, null], "600 K": [-428, -235, -83, null], "900 K": [-482, -287, -117, null]}, "seebeck_coefficient_with_scattering_by_density_of_states_microvolt_per_K": {"300 K": [-288, -115, -23, null], "600 K": [-377, -188, -48, null], "900 K": [-428, -235, -74, null]}, "seebeck_coefficient_by_axis_microvolt_per_K": {"best conducting": {"300 K": [-337, -155, -43, null], "600 K": [-428, -235, -83, null], "900 K": [-482, -287, -118, null]}, "second": {"300 K": [-337, -155, -43, null], "600 K": [-428, -236, -83, null], "900 K": [-482, -287, -118, null]}, "third": {"300 K": [-337, -155, -43, null], "600 K": [-427, -235, -82, null], "900 K": [-481, -286, -117, null]}}, "conductivity_over_relaxation_time_1e18_per_ohm_m_s": {"300 K": [0.093, 0.91, 8.2, null], "600 K": [0.089, 0.88, 8.0, null], "900 K": [0.085, 0.85, 7.8, null]}, "conductivity_over_relaxation_time_by_axis_1e18_per_ohm_m_s": {"best conducting": {"300 K": [0.096, 0.94, 8.4, null], "600 K": [0.092, 0.91, 8.3, null], "900 K": [0.088, 0.87, 8.1, null]}, "second": {"300 K": [0.092, 0.91, 8.2, null], "600 K": [0.088, 0.87, 8.0, null], "900 K": [0.085, 0.84, 7.8, null]}, "third": {"300 K": [0.091, 0.89, 8.0, null], "600 K": [0.087, 0.86, 7.8, null], "900 K": [0.083, 0.82, 7.6, null]}}, "fermi_level_above_the_conduction_band_bottom_eV": {"300 K": [-0.03, 0.04, 0.25, null], "600 K": [-0.13, 0.01, 0.24, null], "900 K": [-0.24, -0.05, 0.22, null]}, "conductivity_mass_in_electron_masses": {"300 K": [0.3, 0.31, 0.34, null], "600 K": [0.32, 0.32, 0.35, null], "900 K": [0.33, 0.33, 0.36, null]}, "seebeck_mass_in_electron_masses": {"300 K": [0.29, 0.3, 0.31, null], "600 K": [0.3, 0.3, 0.31, null], "900 K": [0.3, 0.31, 0.31, null]}, "highest_power_factor_over_relaxation_time_1e10_W_per_m_K2_s": {"300 K": 2.2, "600 K": 6.1, "900 K": 11}, "doping_at_that_power_factor_per_cm3": {"300 K": 1e+19, "600 K": 4e+19, "900 K": 7e+19}, "seebeck_coefficient_at_that_power_factor_microvolt_per_K": {"300 K": -129, "600 K": -134, "900 K": -136}, "gap_of_these_bands_eV": 3.77}, "structure": {"cell": {"a": 10.17, "b": 6.314, "c": 7.463, "beta": 132.77}, "sites": [["In", "2a", 0, 0, 0], ["Al", "2a", 0.0872, 0, 0.6678], ["Al", "2a", 0.5007, 0, 0.0077], ["Al", "2a", 0.5767, 0, 0.6676], ["Al", "4b", 0.2497, 0.2528, 0.5039], ["Al", "4b", 0.3372, 0.2498, 0.1753], ["N", "2a", 0.2086, 0, 0.0022], ["N", "2a", 0.277, 0, 0.6696], ["N", "2a", 0.6919, 0, 0.0059], ["N", "2a", 0.7505, 0, 0.6437], ["N", "4b", 0.0273, 0.2674, 0.1858], ["N", "4b", 0.4389, 0.2528, 0.5055]], "relaxed_in": "r²SCAN", "starting_structure": "an ordered model of a disordered alloy, made by putting other elements into a structure from the Materials Project or the Crystallography Open Database and relaxing it with the learned potential PET-OMat"}, "ground_state": {"method": "r²SCAN", "program": "dft", "energy_above_hull_meV_per_atom": 46, "magnetic_order": "none"}, "notes_on_the_results": {"notes": ["The bands have a gap of 3.77 eV, against a gap of 3.78 eV without spin–orbit coupling.", "Within 0.3 eV of their bottom, the conduction bands have minima at Γ (one valley).", "A null Seebeck coefficient at one doping is where the Fermi level would lie over 0.5 eV beyond the gap, which wasn't calculated."], "on_the_method": {"known_error": "In our only tests with gaps over 1 eV in r²SCAN, on three oxides and TiCoSb, whose gaps reach 2.2 eV, it fell short of all 14 measured coefficients, typically by a third."}}, "run_times": {"this_property": ["r²SCAN+SOC single point with band energies, 3 runs (16 atoms, 63 k-points): from 15 s (bands at 48 k-points) to 27 s (bands at 105 k-points) on 16 vCPUs (AMD EPYC), summing to 59 s.", "BoltzTraP2, band interpolation and Boltzmann transport (16 atoms, 18 bands, 205 irreducible k-points): 11 s on 4 vCPUs (AMD EPYC).", "BoltzTraP2, band interpolation and search for valleys (16 atoms, 18 bands, 205 irreducible k-points): 5 s on 4 vCPUs (AMD EPYC).", "Together these used 17 vCPU-minutes."]}}